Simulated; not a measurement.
{"formula": "BaYZn3CoO7", "space_group": "Cmc2_1", "property": "effective masses", "method": {"name": "r²SCAN+U without spin–orbit coupling or phonons, as the bare bands' conductivity masses, averaged over each edge's carriers at 300 K", "program": "The DFT code and BoltzTraP2 26.3.1"}, "notes": ["A carrier's mass is the harmonic mean over directions.", "The distance to the next band is the least at one k-point, among the states within 0.1 eV of the edge.", "The moments are held in their order, which a real crystal may have lost at 300 K. Another order, even of nearly the same energy, can halve or double a heavy mass.", "Values are capped at 50 mₑ. A heavier mass is only rough, and the interpolation's noise can make it far too light.", "These masses can depend strongly on the U, and with the same U two codes differed by a quarter in one of our tests. Real carriers in such a crystal may hop as small polarons, which are left out.", "The remaining notes are on the crystal's structure and ground state.", "In our tests on oxides, the gap in r²SCAN with a U missed measured ones by 0.5 eV on average, and was about as often too wide as too narrow.", "r²SCAN+U can choose the wrong magnetic order, or give one to a crystal that really has none.", "With a U, an order of the d orbitals can distort a crystal far more than it really does."], "caution": "Some of these results are doubtful; see the notes after them.", "values": {"electron_mass_mₑ": 11, "electron_masses_by_direction_mₑ": {"along c": 5.8, "along a": 9.4, "along b": "over 50"}, "electron_density_of_states_mass_mₑ": 7.3, "effective_density_of_conduction_states_at_300_K_per_cm3": 4.9e+20, "distance_to_the_next_conduction_band_of_its_spin_eV": 0.0, "hole_mass_mₑ": 2.7, "hole_masses_by_direction_mₑ": {"along a": 1.0, "along c": 14, "along b": 27}, "hole_density_of_states_mass_mₑ": 4.4, "effective_density_of_valence_states_at_300_K_per_cm3": 2.3e+20, "distance_to_the_next_valence_band_of_its_spin_eV": 0.0}, "structure": {"cell": {"a": 6.314, "b": 11.074, "c": 10.251}, "sites": [["Ba", "4a", 0, 0.1833, 0], ["Y", "4a", 0, 0.1688, 0.3518], ["Zn", "4a", 0, 0.3297, 0.6714], ["Zn", "8b", 0.2416, 0.0819, 0.6696], ["Co", "4a", 0, 0.4991, 0.9223], ["O", "4a", 0, 0.0155, 0.2118], ["O", "4a", 0, 0.3429, 0.477], ["O", "4a", 0, 0.4997, 0.7357], ["O", "8b", 0.2305, 0.4073, 0.9769], ["O", "8b", 0.2455, 0.252, 0.224]], "relaxed_in": "r²SCAN+U (U = 2.3 eV on Co)", "starting_structure": "a calculated one from the Materials Project"}, "ground_state": {"method": "r²SCAN+U", "program": "dft", "energy_above_hull_meV_per_atom": 14, "magnetic_order": "antiferromagnetic"}, "notes_on_the_results": {"notes": ["Electrons: 5.82 mₑ along c, 9.36 along a and 310 along b, with a harmonic mean of 10.6. Their density-of-states mass, with all bands and valleys, is 7.28 mₑ. At the edge's own wavevector, the next band of its spin lies 0.14 eV higher. Among the states within 0.1 eV of the edge, that vertical distance falls to zero.", "The gap of these bands, 1.51 eV, is well under HSE06's, 2.88, but HSE06 can overstate the gaps of such compounds, so either may be the nearer.", "The magnetic cell is twice as large as the crystal's primitive cell. That folds the bands, so the next band can be the same one, brought from another wavevector.", "The remaining notes are on the crystal's structure and ground state.", "The crystal's relaxation began in space group P6_3mc with 26 atoms in the primitive cell, and didn't keep that symmetry."], "on_the_method": {"known_error": "We have no test on magnets or on bands as narrow as its electrons', whose masses depend strongly on the functional and the U, and whose real carriers often hop as small polarons."}}, "run_times": {"this_property": ["r²SCAN+U single point with band energies, 8 runs (52 atoms, 54 k-points, spin-polarised): from 65 s (bands at 1 k-point) to 7.5 min (bands at 160 k-points) on 16 vCPUs (AMD EPYC), summing to 37 min.", "BoltzTraP2, band interpolation and Boltzmann transport (52 atoms, 20 bands, 311 irreducible k-points): 4 s on 4 vCPUs (AMD EPYC).", "Together these used 9.9 vCPU-hours."]}}